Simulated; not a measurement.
{"formula": "TlCeFeS3", "space_group": "Cmcm", "property": "relaxed structure and formation energy", "method": {"name": "r²SCAN+rVV10", "program": "our DFT code", "known_error": "On compounds with a large volume per atom in our tests, it missed measured formation enthalpies by 0.06 eV per atom and volumes by 1.7% on average. Its competing phases and elements may have used any of our builds. Put on one zero, their energies agreed within 0.13 meV per atom in nine of ten, but about one magnetic run in fifty ended in another state."}, "notes": ["A learned potential took the relaxation's first steps, and DFT finished it. No distortion of lower symmetry was looked for, except any that an order of spins or orbitals brings, so the crystal may be unstable against one.", "The values with spin–orbit coupling rest on a further run, with no atom moved and the spins started along c. All the others leave it out. In our tests on six compounds, our DFT code and VASP differed by 0.01 eV per atom on average in the coupling's effect on the formation energy.", "The hull is built from a list of measured and predicted phases of these elements, in the same method. Most of those were relaxed by a learned potential and then loosely by DFT, which in a few left the potential's cell as it was.", "In our tests the cohesive energies of 22 transition metals missed by 0.4 eV per atom on average, and a compound carries its elements' errors in proportion.", "Without spin–orbit coupling, which lowers free atoms of Tl, Pb, Bi and Po, the cohesive energy is too high.", "A label such as S1 counts that element's sites, in the structure's order.", "Our list of phases has no other structure of this formula, so none was compared.", "r²SCAN leaves the 4f electron of trivalent Ce at the Fermi level, which can make an insulator a metal. A partly filled 4f shell has several states in r²SCAN, and a calculation can end in one that is up to 0.1 eV per atom above the lowest.", "r²SCAN+rVV10 can give a metal moments that are too large, or that the real one lacks, and can choose the wrong order.", "The moment on Ce is the spin alone, without the orbital moment, which opposes the spin and is usually larger."], "caution": "Some of these results are doubtful; see the notes after them.", "structure": {"cell": {"a": 4.053, "b": 13.915, "c": 10.677}, "sites": [["Tl", "4c", 0, 0.2522, 0.25], ["Ce", "4a", 0, 0, 0], ["Fe", "4c", 0, 0.5306, 0.25], ["S", "4c", 0, 0.939, 0.25], ["S", "8f", 0, 0.3728, 0.5745]], "relaxed_in": "r²SCAN+rVV10", "before_relaxation": {"source": "a calculated one from the Alexandria database", "space_group": "Cmcm", "cell": {"a": 4.03, "b": 14.226, "c": 10.609}, "sites": [["Tl", "4c", 0, 0.2521, 0.25], ["Ce", "4a", 0, 0, 0], ["Fe", "4c", 0, 0.5287, 0.25], ["S", "4c", 0, 0.9407, 0.25], ["S", "8f", 0, 0.378, 0.5739]]}}, "values": {"formation_energy_eV_per_atom": -1.247, "energy_above_hull_meV_per_atom": 66, "cohesive_energy_eV_per_atom": 4.72, "band_gap_eV": 0.0, "states_at_fermi_level_per_eV_per_atom": 0.18, "unenhanced_sommerfeld_coefficient_mJ_per_K2_per_mol_of_atoms": 0.44, "density_g_per_cm3": 5.48, "volume_Å3_per_atom": 25.09, "magnetic_order": "antiferromagnetic", "kind_of_order_is_decided_in_this_method": false, "net_moment_μB_per_formula_unit": 0.0, "formation_energy_with_spin_orbit_eV_per_atom": -1.219, "band_gap_with_spin_orbit_eV": 0.0, "states_at_fermi_level_with_spin_orbit_per_eV_per_atom": 0.2, "dimensions_of_bonding": 3, "is_polar": false, "nearest_neighbours_Å": {"Fe–S": 2.31, "Ce–S": 2.8, "Tl–S": 3.26}, "neighbours": {"Tl": "8 S (4 at 3.26, 2 at 3.30 and 2 at 3.85 Å) and 2 Fe at 3.69 Å [1 more S at 4.36 Å]", "Ce": "6 S (2 at 2.80 and 4 at 2.81 Å) and 4 Fe at 3.38 Å [CeS₆ octahedron, angles 85 to 95°]", "Fe": "4 S (2 at 2.31 and 2 at 2.39 Å) and 4 Ce at 3.38 Å [FeS₄ tetrahedron, angles 108 to 116°]", "S1": "2 Fe at 2.39 Å (116° apart), 2 Ce at 2.80 Å and 2 Tl at 3.30 Å", "S2": "1 Fe at 2.31 Å, 2 Ce at 2.81 Å and 3 Tl (2 at 3.26 and 1 at 3.85 Å)"}, "lowest_mixture_of_other_formulas": [{"formula": "Tl2Fe3S4", "space_group": "Ibam", "share_of_atoms": 0.5, "formation_energy_eV_per_atom": -0.538, "structure_is_from": "the Materials Project"}, {"formula": "Ce2S3", "space_group": "Pnma", "share_of_atoms": 0.278, "formation_energy_eV_per_atom": -2.417, "structure_is_from": "the Materials Project"}, {"formula": "TlCeS2", "space_group": "R-3m", "share_of_atoms": 0.222, "formation_energy_eV_per_atom": -1.677, "structure_is_by_analogy": true}], "energy_above_that_mixture_meV_per_atom": 66}, "notes_on_the_results": {"notes": ["The states at the Fermi level are averaged over about 0.1 eV. Its bands overlap so little that this average may be what gives it most of them, so they and the Sommerfeld coefficient are only rough.", "Through its 8 S, Tl shares faces with 2 Tl, edges with 4 Tl, 6 Ce and 3 Fe, and corners with 4 Ce and 4 Fe. Through its 6 S, Ce shares edges with 6 Tl, 2 Ce and 4 Fe, and corners with 4 Tl and 2 Ce (Ce–S–Ce 145°). Through its 4 S, Fe shares edges with 3 Tl and 4 Ce, and corners with 4 Tl and 2 Fe (Fe–S–Fe 116°).", "The formation energy is relative to hcp Tl, fcc Ce, ferromagnetic bcc Fe and orthorhombic S₈.", "The magnetic order is undecided, since the lowest states are too close to rank with confidence.", "Any gap is under 0.05 eV, as the valence and conduction bands touch or nearly do. They are at most 0.01 eV apart.", "With spin–orbit coupling any gap is at most 0.01 eV.", "Its bands, in r²SCAN+rVV10, touch or overlap only slightly, and that functional can close a real gap."]}, "run_times": {"relaxation_and_ground_state": ["The learned potential PET-OMat, first guess at the structure, which DFT may not use (12 atoms): 10 s on 4 vCPUs (AMD EPYC).", "Our DFT code, r²SCAN+rVV10 single point (12 atoms, 48 k-points, spin-polarised): 2.8 min on 4 vCPUs (Intel Xeon).", "Our DFT code, r²SCAN+rVV10 single point, 7 runs (spin-polarised, light settings): from 50 s (12 atoms, 120 k-points) to 4.3 min (24 atoms, 60 k-points) on 16 vCPUs (Intel Xeon), summing to 15 min.", "Our DFT code, r²SCAN+rVV10 relaxation, 2 runs (12 atoms, spin-polarised): 3.5 min (288 k-points, 2 steps) and 9.1 min (144 k-points, 11 steps) on 16 vCPUs (Intel Xeon).", "Our DFT code, r²SCAN+rVV10 single point (12 atoms, 120 k-points, light settings): 17 s on 4 vCPUs (Intel Xeon).", "Our DFT code, r²SCAN+rVV10 single point, 5 runs (spin-polarised, light settings): from 12 s (12 atoms, 120 k-points) to 1.8 min (24 atoms, 72 k-points) on 16 vCPUs (Intel Xeon), summing to 4.5 min.", "Our DFT code, r²SCAN+rVV10 relaxation, 4 runs (spin-polarised): from 29 s (12 atoms, 144 k-points, 5 steps) to 70 s (24 atoms, 72 k-points, 5 steps) on 16 vCPUs (Intel Xeon), summing to 3.2 min.", "Our DFT code, r²SCAN+rVV10 single point with band energies, 3 runs (24 atoms, 144 k-points, spin-polarised): from 87 s (bands at 26 k-points) to 1.9 min (bands at 101 k-points) on 16 vCPUs (Intel Xeon), summing to 5.0 min.", "Our DFT code, r²SCAN+rVV10 single point with density of states (24 atoms, 63 k-points, 504-point k-mesh for the density of states, spin-polarised): 4.0 min on 16 vCPUs (Intel Xeon).", "Our DFT code, r²SCAN+rVV10+SOC single point with density of states (24 atoms, 63 k-points, 504-point k-mesh for the density of states): 58 min on 16 vCPUs (Intel Xeon).", "Our DFT code, r²SCAN+rVV10+SOC single point with band energies (24 atoms, 63 k-points, bands at 14 k-points): 2.5 min on 16 vCPUs (Intel Xeon).", "Together these used 28 vCPU-hours."]}}